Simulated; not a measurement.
{"material": "amorphous SiO₂/largely crystalline HfO₂ with an oxide layer of Tc, at 10.9×10¹⁴ cations/cm²", "family": "thinner and thicker dipole layers between amorphous silica and largely crystalline hafnia", "design": {"dopant": "Tc", "codopant": null, "share": 50, "cations": 12}, "added_cations_1e14_per_cm2": {"Tc": 10.88}, "method": "Learned potentials made this structure. NEP89 quenched the two films, and PET-MAD relaxed them, and then, with every mass set to 25 u, melted the middle of the stack at 5000 K, held it at 3200 K for 4.5 ps, cooled it to 1400 K in 9 ps and then to 100 K, and relaxed it. r²SCAN at 500 eV (PAW, Γ point, dipole correction) then relaxed it for up to 12 steps, towards 0.12 eV/Å. Atoms tagged 0 stayed where the potentials put them, and those tagged 2 moved as one body. The undoped stacks' and crystalline oxides' values were calculated beforehand in the DFT code, with the same PAW files. A threshold shift is the vacuum step of a blank, which is the same stack with a layer of HfO₂, less this stack's. In trials with Tc alone, at eight cations a cell, no chain of bonds joined the silica to the hafnia in 8 of 11 cells. The shift of such a cell is that of two separate faces with the oxide between them, and not of a bonded gate stack. The blank's layer has as many cations as this one. What HSE06 adds to the blank is taken from a blank with eight. No cell was tested for whether bonds still join the silica to the hafnia.", "check_against_measurements": "At this dose the method failed its check. With La, Al and Y, mean shifts from the blank were 0.37 V off, where predicting no shift gives 0.29, though the three came out in the measured order. From the stack with no layer, which wasn't the check's zero, they were 0.20 V off. The measured values were interpolated or scaled from other doses, and the other elements and quantities are unchecked at this one. No measured shift was compared for Tc.", "limits": "There is no silicon channel, gate metal or fixed charge, and the layer was put at the interface by hand. The potentials have no explicit long-range electrostatics. PET-MAD's energies favour large dipoles more than r²SCAN's do, so it probably exaggerates differences between layers. The slab's free faces can set its gap. The melt's height is fixed by an assumed volume for each oxide, which the added thickness mostly repeats.", "note": "This is one small glass. Its step scatters from glass to glass by 0.6 to 1.2 V, depending on the layer, so only the mean of many is a prediction. A state's shares are as the DFT code divides it among the atoms, and another division would give other shares.", "zero_of_the_shifts": "The blank only adds HfO₂ to HfO₂, which should shift nothing, yet its vacuum step lies 0.41 ± 0.05 V from that of the stack with no layer, for an unknown cause. So the zero of these shifts is unsure by about that much, and those from the blank were mostly more negative than the measured ones.", "left_out_of_the_mean_because": "the gap was under 0.2 eV", "r2SCAN": {"vacuum_step_hafnia_less_silica_eV": -2.76, "slab_gap_eV": 0.023, "highest_filled_state_shares": {"O": 0.96, "Si": 0.04, "Hf": 0.0, "Tc": 0.0}, "lowest_empty_state_shares": {"O": 0.44, "Si": 0.0, "Hf": 0.04, "Tc": 0.52}, "threshold_shift_V": 1.005, "largest_force_left_eV_per_angstrom": 1.05, "dopants": {"Tc": {"effective_coordination_number": 3.96, "oxygen_bond_angstrom": 1.726, "share_of_its_oxygens_on_Si": 0.06, "share_of_its_oxygens_on_Hf": 0.33}}, "Si_O_Si_bridges": 46, "oxygens_on_one_Si": 4, "O_O_bonds": 0}, "structure_from_the_learned_potentials": {"cell_angstrom": [10.5, 10.5, 35.0], "elements": "O O O O O O O O O Si O O Si Si O Si Si Si O O O O O O O Si O O O O O Si O O O O O O O O O O Si Si Si O Si O O O Si O O O Si Si O O Si Si Si O Si O Si Si O O Si O Si Si O Hf O O Hf Hf Hf O O Hf Hf O O O O Hf O O O O Hf Hf Hf Hf Hf O O O O Hf Hf O O O Hf O Hf O O O Hf Hf O O Hf O O Hf O Hf O O O Hf Hf O O O O O O Hf O O O O O O O O O O O O O O O O O O O O Tc Tc Tc Tc O O O O O O O O O O Tc Tc Tc O O Tc O O O O O O Tc O Tc O Tc O O O O O O O O O O O Tc O", "tags": "011011101101010001010010001001110010000111001101111111010001000001001111211122121221111211221111112221122222122211212222221212211111221222121111111111111111111111111111111111111111111111111111111111", "positions_angstrom": [[2.528, 2.356, 7.68], [2.867, 8.254, 10.833], [9.635, 0.654, 10.344], [9.384, 2.866, 5.407], [3.185, 4.442, 10.075], [2.928, 2.695, 12.061], [8.066, 2.862, 15.237], [5.701, 1.542, 8.065], [5.118, 2.053, 10.65], [2.404, 8.691, 9.314], [9.777, 0.232, 5.676], [6.55, 4.37, 12.065], [1.121, 2.605, 8.454], [8.12, 10.191, 13.186], [4.651, 5.591, 5.137], [5.046, 5.304, 8.291], [5.757, 1.38, 6.452], [10.057, 9.76, 9.621], [10.267, 6.33, 7.492], [0.939, 4.5, 11.511], [6.161, 8.542, 7.794], [0.676, 4.146, 8.297], [6.766, 10.065, 14.04], [8.3, 8.687, 6.125], [2.06, 7.514, 8.278], [2.782, 2.344, 6.061], [3.475, 0.187, 11.259], [6.246, 7.569, 5.352], [6.214, 5.723, 7.259], [7.282, 7.058, 11.182], [1.172, 9.717, 9.471], [9.865, 4.714, 11.27], [2.756, 3.814, 5.373], [6.211, 10.37, 5.978], [7.539, 2.186, 9.799], [10.495, 1.789, 7.612], [9.468, 9.701, 8.131], [2.093, 6.323, 5.968], [4.251, 1.66, 5.839], [3.776, 9.212, 8.596], [1.364, 2.377, 10.022], [5.406, 8.901, 10.483], [6.706, 8.83, 6.298], [8.045, 3.649, 5.993], [4.079, 9.188, 11.417], [4.845, 1.227, 13.185], [3.29, 5.213, 5.956], [8.605, 8.718, 12.72], [10.325, 6.874, 17.087], [4.843, 6.707, 9.12], [4.078, 1.601, 11.782], [5.733, 4.044, 9.058], [9.551, 8.391, 10.396], [9.218, 3.199, 11.518], [1.117, 7.121, 7.006], [8.602, 1.787, 10.942], [1.428, 1.684, 5.412], [7.371, 4.934, 5.165], [9.78, 4.975, 8.258], [2.154, 3.578, 10.894], [6.162, 5.963, 5.654], [6.855, 2.518, 6.017], [9.676, 9.382, 6.56], [8.59, 4.231, 7.433], [10.389, 1.69, 5.98], [5.102, 8.31, 8.973], [3.717, 4.89, 7.486], [0.492, 8.458, 6.315], [5.169, 10.306, 13.88], [9.335, 5.171, 9.787], [5.99, 2.482, 9.373], [8.8, 7.553, 11.573], [3.554, 9.054, 29.863], [9.331, 1.466, 22.382], [5.424, 2.656, 23.984], [7.059, 2.772, 25.967], [1.805, 2.653, 29.433], [1.806, 7.902, 29.43], [7.002, 4.145, 24.514], [7.057, 6.613, 29.799], [7.045, 0.292, 26.141], [3.554, 5.238, 28.332], [5.305, 7.901, 29.431], [5.606, 2.72, 20.878], [0.038, 0.206, 26.19], [3.657, 2.843, 26.048], [9.164, 0.239, 24.047], [0.059, 10.488, 28.332], [0.022, 5.45, 26.192], [2.872, 9.075, 21.81], [0.053, 3.804, 29.856], [5.304, 9.368, 28.043], [0.194, 9.438, 24.57], [3.598, 4.215, 24.446], [5.431, 6.88, 25.717], [10.439, 4.065, 24.01], [1.961, 1.642, 25.695], [7.041, 5.452, 26.223], [0.056, 6.614, 29.799], [3.556, 1.364, 29.805], [1.806, 4.118, 28.041], [8.713, 1.447, 25.687], [5.357, 1.473, 25.722], [8.807, 9.372, 28.039], [1.807, 1.391, 27.851], [8.808, 6.643, 27.845], [8.805, 2.651, 29.426], [0.056, 9.056, 29.857], [4.06, 2.137, 22.416], [7.052, 3.802, 29.852], [5.302, 1.389, 27.845], [7.056, 1.362, 29.796], [8.744, 6.773, 25.729], [1.642, 6.585, 25.76], [5.305, 6.64, 27.847], [2.594, 1.211, 21.156], [5.303, 2.652, 29.426], [8.804, 4.121, 28.038], [8.811, 1.392, 27.843], [0.055, 5.237, 28.331], [1.808, 6.64, 27.848], [7.055, 10.486, 28.33], [10.426, 7.985, 25.92], [3.555, 3.805, 29.858], [4.55, 8.05, 24.033], [7.054, 5.238, 28.331], [3.555, 10.487, 28.336], [0.167, 2.663, 25.466], [5.338, 5.344, 24.384], [5.16, 0.362, 21.59], [3.588, 0.244, 26.249], [1.726, 5.071, 24.303], [1.808, 9.366, 28.039], [8.806, 7.904, 29.427], [8.742, 5.262, 24.314], [3.555, 6.613, 29.803], [0.056, 1.363, 29.802], [5.303, 4.119, 28.036], [3.485, 5.668, 26.12], [7.056, 9.054, 29.856], [6.288, 8.858, 19.995], [0.366, 7.89, 21.063], [6.628, 8.772, 22.717], [1.523, 9.769, 19.506], [4.612, 0.104, 24.15], [9.347, 0.212, 14.185], [5.512, 0.948, 17.92], [9.486, 6.136, 12.07], [1.738, 0.267, 14.446], [7.122, 7.871, 25.485], [0.251, 2.763, 22.559], [1.966, 8.107, 24.37], [0.427, 9.872, 16.924], [2.668, 2.326, 23.885], [4.302, 0.038, 17.19], [3.4, 4.147, 17.459], [9.593, 10.274, 18.184], [1.798, 10.159, 21.117], [3.956, 3.134, 16.232], [4.536, 9.091, 12.986], [3.744, 3.45, 18.957], [1.979, 10.452, 24.44], [4.566, 10.25, 15.389], [9.83, 5.447, 19.406], [4.612, 6.303, 12.049], [4.237, 9.053, 17.965], [9.581, 7.847, 23.546], [10.487, 1.691, 15.981], [9.756, 7.003, 21.971], [9.635, 3.22, 15.713], [0.326, 10.19, 15.105], [6.604, 6.386, 13.915], [1.577, 4.377, 17.297], [3.53, 9.268, 24.804], [1.733, 6.419, 18.914], [8.242, 0.143, 17.26], [9.22, 8.924, 19.103], [9.583, 4.17, 17.173], [8.004, 0.215, 21.281], [8.426, 2.791, 20.916], [6.976, 3.762, 20.846], [9.93, 1.072, 19.222], [6.507, 9.775, 21.38], [0.332, 10.375, 22.144], [0.421, 5.708, 18.141], [10.373, 5.409, 22.221], [8.267, 6.994, 21.21], [8.488, 2.677, 23.854], [3.749, 8.297, 26.289], [6.926, 4.728, 19.488], [7.921, 0.904, 12.148], [3.807, 4.023, 22.427], [2.822, 0.801, 17.444], [6.941, 4.664, 22.313], [0.3, 8.584, 14.648], [4.201, 5.616, 17.345], [6.237, 6.004, 12.32], [10.383, 4.094, 14.489]]}, "structure_after_r2SCAN": {"cell_angstrom": [10.5, 10.5, 35.0], "elements": "O O O O O O O O O Si O O Si Si O Si Si Si O O O O O O O Si O O O O O Si O O O O O O O O O O Si Si Si O Si O O O Si O O O Si Si O O Si Si Si O Si O Si Si O O Si O Si Si O Hf O O Hf Hf Hf O O Hf Hf O O O O Hf O O O O Hf Hf Hf Hf Hf O O O O Hf Hf O O O Hf O Hf O O O Hf Hf O O Hf O O Hf O Hf O O O Hf Hf O O O O O O Hf O O O O O O O O O O O O O O O O O O O O Tc Tc Tc Tc O O O O O O O O O O Tc Tc Tc O O Tc O O O O O O Tc O Tc O Tc O O O O O O O O O O O Tc O", "tags": "011011101101010001010010001001110010000111001101111111010001000001001111211122121221111211221111112221122222122211212222221212211111221222121111111111111111111111111111111111111111111111111111111111", "positions_angstrom": [[2.528, 2.356, 7.68], [2.865, 8.244, 10.818], [9.625, 0.648, 10.337], [9.384, 2.866, 5.407], [3.164, 4.425, 10.112], [2.921, 2.672, 12.072], [7.572, 2.442, 15.672], [5.701, 1.542, 8.065], [5.103, 2.055, 10.651], [2.402, 8.692, 9.301], [9.777, 0.232, 5.676], [6.618, 4.411, 12.124], [1.121, 2.605, 8.454], [8.127, 10.182, 13.195], [4.651, 5.591, 5.137], [5.046, 5.304, 8.291], [5.757, 1.38, 6.452], [10.067, 9.763, 9.613], [10.267, 6.33, 7.492], [0.931, 4.489, 11.537], [6.161, 8.542, 7.794], [0.676, 4.146, 8.297], [6.76, 10.032, 14.031], [8.3, 8.687, 6.125], [2.06, 7.514, 8.278], [2.782, 2.344, 6.061], [3.464, 0.176, 11.257], [6.246, 7.569, 5.352], [6.214, 5.723, 7.259], [7.296, 7.086, 11.19], [1.181, 9.731, 9.472], [9.859, 4.709, 11.265], [2.756, 3.814, 5.373], [6.211, 10.37, 5.978], [7.52, 2.179, 9.822], [10.495, 1.789, 7.612], [9.468, 9.701, 8.131], [2.093, 6.323, 5.968], [4.251, 1.66, 5.839], [3.776, 9.213, 8.593], [1.348, 2.373, 10.027], [5.406, 8.902, 10.468], [6.706, 8.83, 6.298], [8.045, 3.649, 5.993], [4.074, 9.178, 11.39], [4.839, 1.192, 13.182], [3.29, 5.213, 5.956], [8.645, 8.725, 12.725], [10.199, 6.306, 17.06], [4.846, 6.7, 9.134], [4.077, 1.582, 11.778], [5.715, 4.045, 9.076], [9.584, 8.387, 10.399], [9.224, 3.195, 11.504], [1.117, 7.121, 7.006], [8.604, 1.783, 10.94], [1.428, 1.684, 5.412], [7.371, 4.934, 5.165], [9.78, 4.975, 8.258], [2.126, 3.546, 10.921], [6.162, 5.963, 5.654], [6.855, 2.518, 6.017], [9.676, 9.382, 6.56], [8.59, 4.231, 7.433], [10.389, 1.69, 5.98], [5.099, 8.302, 8.962], [3.717, 4.89, 7.486], [0.492, 8.458, 6.315], [5.165, 10.258, 13.847], [9.343, 5.177, 9.79], [5.98, 2.478, 9.372], [8.83, 7.56, 11.571], [3.738, 7.914, 29.882], [9.549, 0.302, 22.285], [5.612, 1.491, 23.976], [7.262, 1.624, 25.949], [1.989, 1.513, 29.452], [1.989, 6.762, 29.45], [7.193, 2.99, 24.494], [7.24, 5.473, 29.818], [7.243, -0.844, 26.154], [3.738, 4.098, 28.352], [5.489, 6.761, 29.45], [5.546, 1.813, 20.724], [0.234, -0.953, 26.185], [3.843, 1.695, 26.074], [9.387, -0.856, 24.025], [0.242, 9.348, 28.351], [0.193, 4.319, 26.249], [3.201, 8.013, 21.764], [0.236, 2.664, 29.876], [5.488, 8.228, 28.062], [0.389, 8.316, 24.508], [3.753, 3.099, 24.494], [5.605, 5.723, 25.74], [10.598, 2.903, 23.966], [2.147, 0.494, 25.706], [7.225, 4.286, 26.246], [0.24, 5.474, 29.818], [3.74, 0.224, 29.824], [1.989, 2.977, 28.06], [8.924, 0.315, 25.669], [5.559, 0.32, 25.73], [8.991, 8.232, 28.058], [1.991, 0.251, 27.87], [8.992, 5.503, 27.864], [8.989, 1.511, 29.445], [0.24, 7.915, 29.876], [4.235, 1.096, 22.411], [7.236, 2.662, 29.871], [5.486, 0.249, 27.864], [7.24, 0.222, 29.815], [8.899, 5.59, 25.768], [1.799, 5.445, 25.771], [5.489, 5.5, 27.867], [2.765, 0.138, 21.194], [5.487, 1.512, 29.445], [8.988, 2.98, 28.057], [8.994, 0.252, 27.862], [0.238, 4.097, 28.35], [1.991, 5.499, 27.867], [7.239, 9.346, 28.349], [10.562, 6.813, 25.796], [3.739, 2.665, 29.878], [4.714, 6.842, 24.109], [7.238, 4.097, 28.35], [3.739, 9.347, 28.356], [0.354, 1.525, 25.465], [5.52, 4.175, 24.425], [5.398, -0.629, 21.638], [3.773, -0.897, 26.276], [1.872, 3.928, 24.346], [1.992, 8.226, 28.058], [8.99, 6.764, 29.446], [8.927, 4.126, 24.323], [3.739, 5.472, 29.822], [0.239, 0.223, 29.822], [5.486, 2.978, 28.056], [3.654, 4.532, 26.14], [7.239, 7.913, 29.875], [6.382, 8.079, 19.706], [0.824, 6.728, 21.049], [6.462, 7.333, 22.312], [1.754, 8.716, 19.532], [4.856, -1.109, 24.211], [9.32, 0.205, 14.244], [5.507, 0.679, 17.874], [9.488, 6.133, 12.078], [1.541, -0.081, 14.918], [7.297, 6.71, 25.499], [0.449, 1.601, 22.534], [2.156, 6.961, 24.378], [0.243, 9.388, 17.301], [2.863, 1.197, 23.91], [4.276, -0.21, 17.152], [3.533, 3.74, 16.976], [9.714, 9.536, 18.798], [2.042, 9.052, 21.15], [3.954, 2.458, 15.95], [4.538, 9.054, 12.952], [4.018, 3.385, 18.558], [2.195, 9.311, 24.451], [4.506, 10.154, 15.34], [10.565, 4.773, 19.359], [4.625, 6.284, 12.085], [4.317, 8.739, 17.783], [9.797, 6.8, 23.327], [9.953, 1.072, 16.557], [10.071, 5.898, 21.827], [9.221, 2.629, 15.939], [0.027, 9.997, 15.45], [6.639, 6.474, 13.921], [1.678, 3.987, 16.908], [3.72, 8.11, 24.854], [2.025, 6.246, 18.329], [8.233, -0.344, 18.342], [9.441, 7.968, 19.324], [9.485, 3.784, 17.18], [8.177, -1.152, 21.465], [8.355, 1.543, 20.972], [7.036, 2.673, 20.816], [10.293, 0.002, 20.147], [6.58, 8.633, 21.266], [0.618, 9.138, 22.265], [0.721, 5.307, 17.902], [10.556, 4.285, 22.222], [8.636, 5.91, 20.966], [8.694, 1.555, 23.816], [3.93, 7.161, 26.353], [7.231, 3.66, 19.487], [7.956, 0.911, 12.178], [3.961, 2.97, 22.484], [2.779, 0.459, 17.566], [7.069, 3.557, 22.295], [-0.205, 8.398, 14.993], [4.329, 5.137, 16.453], [6.26, 6.043, 12.34], [9.993, 3.118, 14.523]]}, "run_times": ["melt and quench of 2 cells with the learned potential PET-MAD, 64 runs (198 atoms): 2,517 to 8,341 s each on 4 vCPUs (AMD EPYC, Intel Xeon).", "r²SCAN relaxation, 91 runs (198 atoms): 390 to 1,770 s each on 16 vCPUs (AMD EPYC, Intel Xeon).", "HSE06 single point (198 atoms): 1,706 s on 16 vCPUs (AMD EPYC).", "r²SCAN relaxation, 2 runs (198 atoms): 1,779 to 1,845 s each on 16 vCPUs (AMD EPYC, Intel Xeon)."]}